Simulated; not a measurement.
{"formula": "Fr2Pb3O6", "space_group": "C2/m", "property": "spin–orbit splittings at the band edges", "method": {"name": "r²SCAN with spin–orbit coupling", "program": "dft", "known_error": "In our tests on 11 semiconductors with no atom heavier than tellurium, r²SCAN's split-off energies were typically 5% under the measured ones (in Carrier and Wei, arXiv:cond-mat/0403409), while its gaps are usually too narrow, and its spin splittings have had only one test against measurement (Sakano et al., arXiv:1205.3005)."}, "notes": ["The bands, and so the gap, were made self-consistent with spin–orbit coupling, with no atom moved.", "The crystal has an inversion, which with time reversal keeps every level twofold, so no band's spins are split.", "Coordinates of k are in the reciprocal axes of the conventional cell.", "The remaining notes are on the crystal's structure and ground state.", "Nearly all the compounds of Fr from which the hull is built are copies of like elements' compounds, so a missing competing phase is likelier than usual.", "The gap in r²SCAN is typically 20 to 30% too narrow, by our tests."], "values": {"r²SCAN_gap_without_the_coupling_eV": 1.22, "r²SCAN_gap_with_the_coupling_eV": 1.22, "valence_top_at": "near k = (0.42, 0.29, 0.1)", "conduction_bottom_at": "near k = (0, 0.27, 0)", "valence_spin_splitting_meV": 0, "valence_spin_splitting_coefficient_α_eV_Å": 0, "conduction_spin_splitting_meV": 0, "conduction_spin_splitting_coefficient_α_eV_Å": 0}, "structure": {"cell": {"a": 6.074, "b": 10.626, "c": 7.355, "beta": 104.15}, "sites": [["Fr", "4g", 0, 0.1645, 0], ["Pb", "2c", 0, 0, 0.5], ["Pb", "4h", 0, 0.3351, 0.5], ["O", "4i", 0.3218, 0, 0.337], ["O", "8j", 0.23, 0.1871, 0.6614]], "relaxed_in": "r²SCAN", "starting_structure": "a guess, made by putting other elements into another crystal's structure, with its cell estimated from like compounds, by learned potentials and a fit to DFT's volumes"}, "ground_state": {"method": "r²SCAN", "program": "dft", "energy_above_hull_meV_per_atom": 79, "magnetic_order": "none"}, "notes_on_the_results": {"notes": ["Without the coupling, neither edge is a threefold level that lies clear of the other bands, so no split-off energy is given."]}, "run_times": {"this_property": ["r²SCAN+SOC single point with band energies (11 atoms, 45 k-points, with a search for the band edges over many further k-points): 2.6 min on 16 vCPUs (AMD EPYC)."]}}